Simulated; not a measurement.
{"formula": "KFe(HPO3)2", "space_group": "P6_3mc", "property": "altermagnetism and spin splitting", "method": {"name": "r²SCAN+U (U = 2.5 eV on Fe)", "program": "dft", "known_error": "Its classing of a given order agreed with a second analysis for all 137 antiferromagnets in our tests, so it is as sure as the calculated order and structure."}, "notes": ["These values belong to the calculated collinear order, which may well not be the real one, and another order would have others.", "The remaining notes are on the crystal's structure and ground state.", "In our tests on oxides, the gap in r²SCAN with a U missed measured ones by 0.5 eV on average, and was about as often too wide as too narrow.", "r²SCAN+U can choose the wrong magnetic order, or give one to a crystal that really has none."], "structure": {"cell": {"a": 5.342, "c": 12.21}, "sites": [["K", "2b", "1/3", "2/3", 0], ["Fe", "2b", "1/3", "2/3", 0.296], ["H", "2a", 0, 0, 0.2399], ["H", "2b", "1/3", "2/3", 0.5515], ["P", "2a", 0, 0, 0.3537], ["P", "2b", "1/3", "2/3", 0.6657], ["O", "6c", 0.1572, 0.8428, 0.3937], ["O", "6c", 0.4921, 0.5079, 0.6987]], "relaxed_in": "r²SCAN+U (U = 2.5 eV on Fe)", "starting_structure": "a calculated one from the Materials Cloud three-dimensional crystals database, as copied in the data set Massive Atomic Diversity"}, "values": {"is_altermagnet": false, "largest_spin_moment_within_a_sphere_μB": 4.09, "best_other_order_less_best_altermagnet_meV_per_magnetic_atom": -9.2}, "ground_state": {"method": "r²SCAN+U", "program": "dft", "energy_above_hull_meV_per_atom": 34, "magnetic_order": "antiferromagnetic"}, "notes_on_the_results": {"notes": ["In the calculated order, spins are opposed in 2/3 of the Fe–Fe pairs at 5.34 Å and in 1/3 at 6.84 Å. The real crystal's pattern can be another.", "It isn't an altermagnet, since a translation takes one spin's atoms to the other's, which makes the two spins' bands the same at every k-point. Of the orders that were searched, the best altermagnet lies 9.2 meV per Fe higher. That compares the best order of each sort on the structure and k-points of the search's rougher runs, and so leaves out what each gains by relaxing."]}}